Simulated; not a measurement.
{"formula": "Ca3Ag2Zn4", "space_group": "C2/m", "property": "optical response and colour of a metal", "method": {"name": "r²SCAN", "program": "dft", "known_error": "In our tests on 21 metals, its reflectance near 633 nm missed the measured one by 4 percentage points in the median, but by 19 to 28 in copper, TiN and AuAl₂, and in an earlier test by 38 in VN."}, "notes": ["The spectrum is that of independent particles, without local fields or spin–orbit coupling. The free electrons' damping isn't calculated, but taken as 0.1 eV. The transitions between bands are smeared by 0.1 eV, and their lifetimes, which would smooth peaks and dips, are left out.", "A reflectance is a flat surface's at normal incidence, and the colour is that of its mirror reflection in daylight. They and ε are means over polarisations. The film is free-standing and has that mean ε, and the sunlight is AM1.5G. The sphere is far smaller than the wavelength, and a value for a range is a mean over photon energy. The dip is the lowest clear local minimum from 390 to 750 nm, and its place is only rough.", "r²SCAN puts the filled d bands of Ag too high, so any transitions from them begin too low, in a true metal by some tenths of an eV.", "The lowest plasmon is taken as the first energy at which ε₁ rises through zero with an ε₂ under 2, or under 5 if that zero is sharp. The strongest peak of energy loss can lie far higher. Over 8 eV ε₁ often grazes zero, so the plasmon can be many eV wide, and another zero could have counted. Its energy hasn't been tested against measurement."], "values": {"unscreened_plasma_energy_of_free_electrons_eV": 5.49, "least_unscreened_plasma_energy_over_polarisations_eV": 4.93, "polarisation_of_plasmon_and_onset": "in the direction in which the crystal conducts best", "lowest_plasmon_eV": 11.01, "interband_onset_eV": null, "reflectance_percent": {"450 nm": 74, "550 nm": 68, "633 nm": 69, "650 nm": 70}, "permittivity_at_633_nm": {"ε1": -13, "ε2": 7.2}, "dip_in_reflectance": {"wavelength_nm": 530, "reflectance_percent": 68}, "interband_ε2": {"0.5 eV": 74, "0.75 eV": 30, "1 eV": 21, "1.25 eV": 18, "1.5 eV": 15, "2 eV": 6.5, "3 eV": 3.5, "5 eV": 4.4}, "plasmonic_quality_−ε1/ε2_at_633_nm": 1.8, "colour_CIELAB": {"L*": 86, "a*": 2, "b*": -4, "C*": 4}, "sunlight_absorbed_by_an_opaque_piece_percent": 23, "daylight_through_a_10_nm_film_percent": 45, "width_of_hyperbolic_range_eV": 0.0, "absorption_of_a_small_sphere_in_water_um2_per_um3": {"400 to 700 nm": 25, "700 to 1350 nm": 5.0}, "mean_interband_ε2_from_800_to_2500_nm": 27}, "structure": {"cell": {"a": 10.864, "b": 4.525, "c": 8.644, "beta": 109.66}, "sites": [["Ca", "2a", 0, 0, 0], ["Ca", "4i", 0.3301, 0, 0.3345], ["Ag", "4i", 0.3921, 0, 0.7266], ["Zn", "4i", 0.0492, 0, 0.3875], ["Zn", "4i", 0.2744, 0, 0.9491]], "relaxed_in": "r²SCAN", "starting_structure": "a calculated one from the Alexandria database"}, "ground_state": {"method": "r²SCAN", "program": "dft", "energy_above_hull_meV_per_atom": 29, "magnetic_order": "none"}, "notes_on_the_results": {"notes": ["The free electrons' plasma energy is 5.49 eV (5.9 along b, 5.6 at 4° from c and 4.9 nearly perpendicular to the bc plane). The plasmon is given for light polarised in the direction in which the crystal conducts best. That polarisation's ε₁ first rises through zero at 3.97 eV, but with an ε₂ of 2.6 that is too damped to count as a plasmon. With such a loss a zero counts only if its width is under a fifth of its energy, and this one's width is 2.66 eV. The lowest zero that is sharp, or has little loss, is the plasmon at 11.01 eV.", "Up to 8 eV, the mean ε₂ of the transitions between bands has a local peak of 4.6 at 4.8 eV. For light polarised in the direction in which the crystal conducts best, the ε₂ of the transitions between bands is already over 1 at 0.3 eV, the lowest energy that is looked at, so no onset is given. A clear window, in which it stays under 1 just above the plasmon, is looked for only where the plasmon lies under 5 eV.", "At 633 nm, by axis, ε is −19 + 9.2i along b, −19 + 6.8i at 26° from c and −0.93 + 5.5i at 46° from a. Depending on the polarisation, the reflectance runs from 37 to 87%, a contrast of 50 points.", "Between 0.5 and 5 eV, a small sphere of it in water absorbs with its most prominent peak at 3.42 eV, where its cross-section for each volume is 202 μm² per μm³ and ε is −3.5 + 1.3i for the polarisation that absorbs most. The sphere's plasmon needs ε₁ near −3.5 and a small ε₂.", "From 5.16 eV to 6.11 eV, ε₁ is negative for one polarisation and positive for another, and that is the widest of several such stretches. But to count as hyperbolic it has to be larger in size than ε₂ in both, and no such range is 0.05 eV wide. Within that stretch it comes nearest at 5.52 eV, where ε is −1.7 + 4.2i along b and 0.74 + 3.2i at 45° from a."]}, "run_times": {"this_property": ["r²SCAN single point with independent-particle optics (9 atoms, 375 k-points, 132 bands, k·p interpolation between the k-points): 44 s on 16 vCPUs (AMD EPYC)."]}}